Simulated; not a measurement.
{"formula": "CuCd(SeO3)2", "space_group": "P2_1/c", "property": "magnetic ground state among collinear orders", "method": {"name": "r²SCAN", "program": "dft", "known_error": "On insulators without a U in our tests, it told rightly whether a magnet has a net moment or is an antiferromagnet in 124 of 135, missed measured ordered moments by 0.4 μB on average, and gave an order to 9 of 22 that really have none. Its competing phases and elements may have used any of our builds. Put on one zero, their energies agreed within 0.13 meV per atom in nine of ten, but about one magnetic run in fifty ended in another state."}, "notes": ["The moments are spins alone, and a site's is that within a sphere whose radius is about 0.4 of its atom's shortest bond.", "A label such as O1 counts that element's sites, in the structure's order."], "caution": "Some of these results are doubtful; see the notes after them.", "values": {"magnetic_order": "antiferromagnetic", "kind_of_order_is_decided_in_this_method": true, "net_moment_μB_per_formula_unit": 0.0, "site_moments_μB": {"Cu": [0.68, -0.68], "O1": [0.07, -0.07], "O3": [0.07, -0.07], "O4": [0.05, -0.05], "O5": [0.07, -0.07]}, "list_of_orders": [{"order": "the ground state's order (spins opposed in none of the Cu–Cu pairs at 3.31 Å and 1/3 at 5.04 Å)", "energy_meV_per_magnetic_atom": -1.2}, {"order": "spins opposed in all of the Cu–Cu pairs at 3.31 Å and 1/3 at 5.04 Å", "energy_meV_per_magnetic_atom": -0.3}, {"order": "parallel spins", "energy_meV_per_magnetic_atom": 0}, {"order": "spins opposed in none of the Cu–Cu pairs at 3.31 Å and 2/3 at 5.04 Å", "energy_meV_per_magnetic_atom": 0.7}]}, "structure": {"cell": {"a": 7.495, "b": 10.497, "c": 7.285, "beta": 93.77}, "sites": [["Cu", "4e", 0.1842, 0.0837, 0.4755], ["Cd", "4e", 0.241, 0.0466, 0.0173], ["Se", "4e", 0.0657, 0.7217, 0.7471], ["Se", "4e", 0.4437, 0.6044, 0.1962], ["O", "4e", 0.0417, 0.6244, 0.9314], ["O", "4e", 0.0422, 0.6135, 0.5718], ["O", "4e", 0.141, 0.2063, 0.2726], ["O", "4e", 0.2842, 0.0134, 0.7101], ["O", "4e", 0.3678, 0.012, 0.3315], ["O", "4e", 0.4797, 0.633, 0.4236]], "relaxed_in": "r²SCAN", "starting_structure": "a measured one from the Crystallography Open Database"}, "ground_state": {"method": "r²SCAN", "program": "dft", "energy_above_hull_meV_per_atom": 0}, "notes_on_the_results": {"notes": ["By their coarse meshes of k-points, the list's energies can be several meV off.", "Spins are parallel out to 3.31 Å, and opposed in 1/3 of the Cu–Cu pairs at 5.04 Å and in none at 6.69 Å. The spins form (100) layers 2.8 to 4.7 Å apart, two up and two down.", "This is the lowest state found from 14 collinear starts. The list's distances and energies, per Cu, are from rougher runs with fewer k-points, on the structure relaxed from parallel spins. With the full k-points, and relaxed only where that promised a gain, this state lies 1.2 meV per Cu below parallel spins. Relaxing this order promised next to no gain, so its structure is the one to which the parallel start relaxed. The list leaves out further states, from +0.9 up.", "Without a U, the gap in r²SCAN of a compound with moments on an open d shell can be several times too narrow."]}}